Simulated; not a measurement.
{"formula": "MgMoFe4", "space_group": "F-43m", "property": "Bader charges", "method": {"name": "r²SCAN, with Bader's analysis of the density", "program": "our DFT code", "known_error": "In our tests on over 100 crystals, our DFT code's and VASP's mean charges of an element differed by 0.01 e in the median, and by about 0.3 e at most, in perchlorates, where our DFT code's match a calculation with all the electrons."}, "notes": ["A Bader charge is not an oxidation state: in a salt it's usually smaller, and in an alloy it also counts how the atoms share the space.", "Our own script averages the atoms' charges, and gives any maximum of the density on a bond between two like atoms of a non-metal or metalloid to those atoms.", "Electrons between the atoms, as in an electride, count as an atom's unless the density has a maximum there.", "The remaining notes are on the crystal's structure and ground state.", "r²SCAN puts the magnetic metals Cr, Fe and Co too low in energy beside many of their compounds, so one that has been made can seem unstable, most of all where that element is among its competing phases.", "r²SCAN can give a metal moments that are too large, or that the real one lacks, and can choose the wrong order."], "values": {"mean_charges_e": {"Mg": 1.58, "Mo": 0.03, "Fe": -0.4}, "mean_basin_volumes_Å3": {"Mg": 5.2, "Mo": 18.8, "Fe": 13.9}}, "structure": {"cell": {"a": 6.827}, "sites": [["Mg", "4a", 0, 0, 0], ["Mo", "4c", 0.25, 0.25, 0.25], ["Fe", "16e", 0.6256, 0.6256, 0.6256]], "relaxed_in": "r²SCAN", "starting_structure": "a calculated one from the Alexandria database"}, "ground_state": {"method": "r²SCAN", "program": "our DFT code", "energy_above_hull_meV_per_atom": 178, "magnetic_order": "ferrimagnetic"}, "run_times": {"this_property": ["Our DFT code, r²SCAN single point with Bader charges (6 atoms, 10×10×10 k-mesh, spin-polarised): 43 s on 4 vCPUs (AMD EPYC)."]}}